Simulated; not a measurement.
{"formula": "FeNbO4", "space_group": "P2/c", "property": "band gap", "method": {"name": "HSE06, without phonons or spin–orbit coupling", "program": "dft", "known_error": "In our tests on 44 magnetic insulators of 3d metals, HSE06 missed the measured gap, mostly an edge of absorption, by 0.7 eV on average, and was usually too wide."}, "notes": ["Whether the gap is direct is judged in the zone of the magnetic cell, which is twice as large as the crystal's primitive cell and folds its bands.", "Excitations within a partly filled d shell can absorb light far below this gap.", "The remaining notes are on the crystal's structure and ground state.", "r²SCAN+U can choose the wrong magnetic order, or give one to a crystal that really has none."], "values": {"band_gap_eV": 3.57, "gap_type": "indirect", "least_direct_gap_eV": 3.6, "sizes_of_the_largest_moments_within_atomic_spheres_μB": {"Fe": 4.03, "O": 0.14}}, "measured": ["Measured: optical gap 2.04 eV (monoclinic, powder, diffuse reflectance)."], "structure": {"cell": {"a": 4.668, "b": 5.631, "c": 4.994, "beta": 90.54}, "sites": [["Fe", "2e", 0, 0.1696, 0.25], ["Nb", "2f", 0.5, 0.684, 0.25], ["O", "4g", 0.2315, 0.1153, 0.917], ["O", "4g", 0.275, 0.3873, 0.4237]], "relaxed_in": "r²SCAN+U (U = 2.5 eV on Fe)", "starting_structure": "a measured one from the Crystallography Open Database"}, "ground_state": {"method": "r²SCAN+U", "program": "dft", "energy_above_hull_meV_per_atom": 0, "band_gap_eV": 2.59, "magnetic_order": "antiferromagnetic"}, "run_times": {"this_property": ["HSE06 single point with band energies (24 atoms, 36 k-points, bands at 6 k-points, spin-polarised): 7.0 min on 16 vCPUs (AMD EPYC)."]}}